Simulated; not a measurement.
{"formula": "MgZnNi4O8", "space_group": "C2/m", "property": "magnetic ordering temperature, exchange couplings and magnons", "method": {"name": "r²SCAN+U (U = 2.4 eV on Ni) fit to collinear orders' energies, with a classical Monte Carlo", "program": "The DFT code and UppASD 6.0.2", "known_error": "On oxides and fluorides with a U it was mostly too low, and came within a quarter of the measured ordering temperature for 7 of 9 in our first test but only 1 of 11 in a second, where it gave 0.1 to 2 times the measured one, and it was far too high for a ferromagnetic iodide."}, "notes": ["The couplings are from the energies of collinear orders, with the relaxed crystal held. 21 runs were made, in cells of up to 28 atoms. The k-meshes have 64 to 125 points.", "The Curie–Weiss temperature is much rougher than an ordering temperature, and can have the wrong sign where couplings compete.", "A coupling's neighbours are the number of such pairs that an atom of its first site has, on average.", "With the same couplings, quantum spins S would have mean-field and Curie–Weiss temperatures (S + 1)/S times as large as these classical ones.", "With a U the couplings and magnons may still be too strong. Classical spins order too low, which can hide that in the temperature.", "An element's sites are numbered as they come in the structure.", "The remaining notes are on the crystal's structure and ground state.", "In our tests on oxides of divalent Mn or Ni, the gap in r²SCAN with a U was mostly too narrow, by up to 1.8 eV.", "r²SCAN+U can choose the wrong magnetic order, or give one to a crystal that really has none."], "caution": "Some of these results are doubtful; see the notes after them.", "structure": {"cell": {"a": 10.135, "b": 5.729, "c": 5.957, "beta": 125.31}, "sites": [["Mg", "2a", 0, 0, 0], ["Zn", "2b", 0, 0.5, 0], ["Ni", "2c", 0, 0, 0.5], ["Ni", "2d", 0, 0.5, 0.5], ["Ni", "4f", 0.25, 0.25, 0.5], ["O", "4i", 0.247, 0, 0.702], ["O", "4i", 0.2517, 0, 0.2954], ["O", "8j", 0.0242, 0.2489, 0.2744]], "relaxed_in": "r²SCAN+U (U = 2.4 eV on Ni)", "starting_structure": "a calculated one from the Materials Project"}, "values": {"neel_temperature_K": null, "mean_field_temperature_K": 35, "curie_weiss_temperature_K": -20, "model_keeps_the_order": true, "magnon_bandwidth_meV": 17, "fastest_magnon_speed_km_per_s": 4.9, "mean_spins_with_what_they_induce_μB": {"Ni1": 2.0, "Ni2": 2.0}, "chief_couplings": [{"pair": "Ni1–Ni2", "distance_Å": 2.86, "neighbours": 2, "spins": "parallel", "J_meV": 2.26}, {"pair": "Ni1–Ni2", "distance_Å": 5.07, "neighbours": 2, "spins": "opposed", "J_meV": 0.04}, {"pair": "Ni1–Ni2", "distance_Å": 5.13, "neighbours": 2, "spins": "parallel", "J_meV": 0.03}, {"pair": "Ni1–Ni2", "distance_Å": 6.61, "neighbours": 4, "spins": "opposed", "J_meV": -0.01}, {"pair": "Ni1–Ni1", "distance_Å": 5.73, "neighbours": 2, "spins": "parallel", "J_meV": -1.06}, {"pair": "Ni1–Ni1", "distance_Å": 5.82, "neighbours": 4, "spins": "opposed", "J_meV": -1.81}, {"pair": "Ni1–Ni1", "distance_Å": 5.87, "neighbours": 4, "spins": "parallel", "J_meV": -0.61}, {"pair": "Ni1–Ni1", "distance_Å": 5.96, "neighbours": 2, "spins": "opposed", "J_meV": -1.38}, {"pair": "Ni2–Ni2", "distance_Å": 5.73, "neighbours": 2, "spins": "parallel", "J_meV": -0.33}, {"pair": "Ni2–Ni2", "distance_Å": 5.82, "neighbours": 4, "spins": "opposed", "J_meV": -0.93}, {"pair": "Ni2–Ni2", "distance_Å": 5.87, "neighbours": 4, "spins": "parallel", "J_meV": -0.09}, {"pair": "Ni2–Ni2", "distance_Å": 5.96, "neighbours": 2, "spins": "opposed", "J_meV": -0.26}]}, "ground_state": {"method": "r²SCAN+U", "program": "dft", "energy_above_hull_meV_per_atom": 41, "magnetic_order": "antiferromagnetic"}, "notes_on_the_results": {"notes": ["They are fitted to E = −Σ J e·e over pairs of unit vectors, so a positive J favours parallel spins. There are 12 couplings, out to 6.6 Å, which take in those of longer bonds. The fit misses the energies by 0.00 meV per spin, where those energies span 12 meV per spin.", "All of one atom's couplings add up to: Ni1 +9.99, Ni2 +7.77 meV. In such a sum each counts as positive where it favours this order. In the model, parallel spins lie 7.1 meV per spin above this order, with the structure held.", "This order isn't quite stable in the model, but cooling it in UppASD finds nothing that is lower by a thousandth of its energy.", "In a classical Monte Carlo (UppASD) it orders at 21 K, against 35 K in mean field. In one direction the order has next to no stiffness, so the Monte Carlo's figure depends much on the shape of the sample that was simulated, and isn't given as a value.", "The magnons are from linear spin-wave theory without anisotropy. The long waves' speed in the slowest direction couldn't be settled."]}, "run_times": {"this_property": ["r²SCAN+U single point, 19 runs (28 atoms, spin-polarised): from 14 s (72 k-points) to 36 s (64 k-points) on 16 vCPUs (AMD EPYC), summing to 6.0 min.", "r²SCAN+U single point, 2 runs (14 atoms, 5×5×5 k-mesh, spin-polarised): 24 to 25 s each on 4 vCPUs (AMD EPYC).", "UppASD, classical Heisenberg Monte Carlo temperature scan with the model's ground state and spin waves (4 spins and 44 couplings per cell, supercells of some thousands of spins): 33 s on 16 vCPUs (AMD EPYC).", "Together these used 1.8 vCPU-hours."]}}